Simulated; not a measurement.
{"formula": "C6H8N2OS", "space_group": "P2_1/c", "property": "spin–orbit splittings at the band edges", "method": {"name": "r²SCAN with spin–orbit coupling", "program": "dft", "known_error": "In our tests on 11 semiconductors with no atom heavier than tellurium, r²SCAN's split-off energies were typically 5% under the measured ones (in Carrier and Wei, arXiv:cond-mat/0403409), while its gaps are usually too narrow, and its spin splittings have had only one test against measurement (Sakano et al., arXiv:1205.3005)."}, "notes": ["The bands, and so the gap, were made self-consistent with spin–orbit coupling, with no atom moved.", "The crystal has an inversion, which with time reversal keeps every level twofold, so no band's spins are split.", "Coordinates of k are in the reciprocal axes of the conventional cell.", "The remaining notes are on the crystal's structure and ground state.", "In a crystal of molecules, the gap in r²SCAN+rVV10 was typically 35 to 45% narrower than by G₀W₀ in our tests."], "values": {"r²SCAN_gap_without_the_coupling_eV": 3.51, "r²SCAN_gap_with_the_coupling_eV": 3.51, "valence_top_at": "zone-boundary point k = (0.5, 0, 0)", "conduction_bottom_at": "Γ", "valence_spin_splitting_meV": 0, "valence_spin_splitting_coefficient_α_eV_Å": 0, "conduction_spin_splitting_meV": 0, "conduction_spin_splitting_coefficient_α_eV_Å": 0}, "structure": {"cell": {"a": 9.217, "b": 6.3, "c": 13.041, "beta": 109.26}, "sites": [["C", "4e", 0.0704, 0.0186, 0.1906], ["C", "4e", 0.1849, 0.1565, 0.225], ["C", "4e", 0.2048, 0.0234, 0.4776], ["C", "4e", 0.2282, 0.6752, 0.0455], ["C", "4e", 0.3044, 0.1604, 0.335], ["C", "4e", 0.3627, 0.699, 0.9243], ["H", "4e", -0.0111, 0.027, 0.109], ["H", "4e", 0.0534, 0.6094, 0.7412], ["H", "4e", 0.118, 0.7502, 0.0368], ["H", "4e", 0.1974, 0.2807, 0.1708], ["H", "4e", 0.2849, 0.6385, 0.1317], ["H", "4e", 0.3006, 0.1877, 0.8747], ["H", "4e", 0.3782, 0.5611, 0.5361], ["H", "4e", 0.4189, 0.1456, 0.3278], ["O", "4e", 0.1297, 0.1795, 0.4807], ["N", "4e", 0.2886, 0.5045, 0.9079], ["N", "4e", 0.325, 0.6986, 0.5016], ["S", "4e", 0.4788, 0.7166, 0.3579]], "relaxed_in": "r²SCAN+rVV10", "starting_structure": "a measured one from the Crystallography Open Database"}, "ground_state": {"method": "r²SCAN+rVV10", "program": "dft", "energy_above_hull_meV_per_atom": 204, "magnetic_order": "none"}, "notes_on_the_results": {"notes": ["Without the coupling, the conduction edge at Γ has three levels within 174 meV. With it, the second pair of levels there lies 167 meV higher than the first, and the third 174 meV higher. The closest fit to one threefold level has a split-off energy of under 1 meV. That doesn't count as a value, since unrelated levels can fit so small an energy by chance.", "Without the coupling, the valence edge isn't a threefold level that lies clear of the other bands, so it gets no split-off energy."]}, "run_times": {"this_property": ["r²SCAN single point, 2 runs (72 atoms): 5 s (12 k-points) and 27 s (60 k-points) on 16 vCPUs.", "r²SCAN single point with band energies, 2 runs (72 atoms, 12 k-points): 15 s (bands at 23 k-points) and 24 s (bands at 44 k-points) on 16 vCPUs (Intel Xeon).", "r²SCAN+SOC single point with band energies (72 atoms, 12 k-points, with a search for the band edges over many further k-points): 42 s on 16 vCPUs (Intel Xeon).", "Together these used 30 vCPU-minutes."]}}